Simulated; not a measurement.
{"formula": "SrTcO3", "space_group": "Pnma", "property": "phonon spectrum", "method": {"name": "harmonic phonons by finite displacements in r²SCAN", "program": "The DFT code for the forces and phonopy 4.13 for the interpolation, with our own scripts for the force constants and sums", "known_error": "In our tests of r²SCAN on magnetic insulators, mostly with a U, the highest optical frequency at Γ, without any longitudinal shift, was typically 1% from the measured one and at worst 35% (17 crystals), and the entropy, which lacks the spins' part, up to 22% too low (4)."}, "notes": ["The force constants are from frozen waves at 8 distinct wavevectors, on a superlattice that is at least 11 Å across.", "The LO–TO splitting is from Born charges and ε∞ found by perturbation theory with PBEsol+U, on the crystal as relaxed in PBEsol+U, with a U of 3.5 eV on Tc, so the longitudinal modes and the highest frequency are less sure than the rest.", "The sums over the modes are given whether or not the crystal survives to each temperature, and leave out anharmonicity, thermal expansion and the spins' part.", "An instability between the calculated wavevectors could be missed, as could a weak one to a uniform strain.", "The Debye temperature is that of a Debye spectrum with the same mean frequency, and can lie far from the usual one, which rests on the sound waves.", "The dispersion's lines are in the reciprocal axes of the conventional cell, and run from Γ up to the wave that doubles the primitive cell. A point with * is interpolated, which is least sure for the lowest branches, and can make a real mode imaginary. At ζ = 0 the longitudinal modes have their shift for that direction.", "Wavevectors q are in the reciprocal axes of the conventional cell.", "The remaining notes are on the crystal's structure and ground state.", "r²SCAN can choose the wrong magnetic order, or give one to a crystal that really has none."], "caution": "The crystal's structure or ground state is in some doubt; see the notes after the results.", "values": {"has_imaginary_modes": false, "highest_frequency_cm-1": 781, "optical_frequencies_at_gamma_cm-1": [73, 84, 93, 96, 111, 112, 114, 120, 140, 141, 143, 143, 147, 148, 157, 159, 173, 191, 199, 232, 244, 248, 275, 276, 284, 288, 288, 299, 301, 301, 303, 305, 315, 324, 331, 331, 332, 338, 372, 373, 383, 386, 388, 416, 445, 532, 534, 544, 547, 550, 558, 686, 686, 689, 754, 769, 780], "frequencies_at_zone_boundary_cm-1": {"q = (0, 1/2, 0)": [62, 62, 71, 71, 101, 101, 117, 117, 123, 123, 127, 127, 134, 134, 154, 154, 158, 158, 171, 171, 183, 183, 233, 233, 252, 252, 269, 269, 298, 298, 302, 302, 307, 307, 316, 316, 320, 320, 333, 333, 369, 369, 384, 384, 401, 401, 419, 419, 540, 540, 552, 552, 644, 644, 687, 687, 744, 744, 774, 774], "q = (1/2, 0, 1/2)": [84, 84, 91, 91, 108, 108, 114, 114, 121, 121, 122, 122, 147, 147, 149, 149, 186, 186, 191, 191, 232, 232, 254, 254, 256, 256, 259, 259, 269, 269, 293, 293, 295, 295, 311, 311, 321, 321, 339, 339, 377, 377, 377, 377, 415, 415, 446, 446, 532, 532, 542, 542, 542, 542, 688, 688, 754, 754, 769, 769], "q = (0, 0, 1/2)": [85, 85, 91, 91, 103, 103, 109, 109, 123, 123, 130, 130, 149, 149, 171, 171, 185, 185, 188, 188, 204, 204, 217, 217, 244, 244, 257, 257, 281, 281, 288, 288, 314, 314, 314, 314, 338, 338, 345, 345, 360, 360, 368, 368, 421, 421, 430, 430, 541, 541, 633, 633, 639, 639, 663, 663, 753, 753, 767, 767], "q = (0, 1/2, 1/2)": [89, 89, 100, 100, 101, 101, 110, 110, 118, 118, 125, 125, 166, 166, 177, 177, 195, 195, 195, 195, 215, 215, 226, 226, 234, 234, 236, 236, 287, 287, 296, 296, 304, 304, 313, 313, 339, 339, 347, 347, 355, 355, 365, 365, 422, 422, 422, 422, 635, 635, 636, 636, 639, 639, 639, 639, 759, 759, 760, 760], "q = (1/2, 0, 0)": [91, 91, 93, 93, 102, 102, 120, 120, 123, 123, 133, 133, 147, 147, 176, 176, 188, 188, 193, 193, 196, 196, 232, 232, 247, 247, 276, 276, 278, 278, 295, 295, 302, 302, 310, 310, 321, 321, 363, 363, 364, 364, 368, 368, 406, 406, 421, 421, 541, 541, 636, 636, 642, 642, 661, 661, 751, 751, 766, 766], "q = (1/2, 1/2, 1/2)": [97, 97, 97, 97, 106, 106, 106, 106, 123, 123, 123, 123, 163, 163, 163, 163, 197, 197, 197, 197, 219, 219, 219, 219, 260, 260, 260, 260, 280, 280, 280, 280, 307, 307, 307, 307, 346, 346, 346, 346, 363, 363, 363, 363, 431, 431, 431, 431, 537, 537, 537, 537, 655, 655, 655, 655, 761, 761, 761, 761], "q = (1/2, 1/2, 0)": [99, 99, 99, 99, 104, 104, 104, 104, 123, 123, 123, 123, 176, 176, 176, 176, 195, 195, 195, 195, 227, 227, 227, 227, 250, 250, 250, 250, 285, 285, 285, 285, 301, 301, 301, 301, 350, 350, 350, 350, 363, 363, 363, 363, 411, 411, 411, 411, 637, 637, 637, 637, 639, 639, 639, 639, 758, 758, 758, 758]}, "dispersion_cm-1": {"(ζ, 0, 0)": {"ζ = 0": [0, 0, 0, 73, 84, 93, 96, 111, 112, 114, 122, 140, 141, 143, 147, 148, 157, 159, 160, 173, 191, 199, 232, 244, 248, 275, 276, 284, 287, 288, 299, 301, 301, 303, 305, 315, 331, 331, 332, 338, 372, 373, 377, 383, 388, 392, 416, 445, 532, 534, 547, 550, 558, 686, 686, 689, 734, 754, 769, 780], "ζ = 1/4*": [51, 56, 87, 97, 97, 99, 113, 115, 116, 127, 130, 133, 145, 146, 153, 165, 165, 166, 172, 174, 195, 207, 218, 235, 266, 268, 274, 280, 284, 284, 294, 295, 297, 300, 306, 318, 325, 341, 343, 349, 356, 376, 378, 383, 385, 399, 420, 436, 535, 547, 576, 585, 588, 676, 680, 684, 739, 754, 764, 780], "ζ = 1/2": [91, 91, 93, 93, 102, 102, 120, 120, 123, 123, 133, 133, 147, 147, 176, 176, 188, 188, 193, 193, 196, 196, 232, 232, 247, 247, 276, 276, 278, 278, 295, 295, 302, 302, 310, 310, 321, 321, 363, 363, 364, 364, 368, 368, 406, 406, 421, 421, 541, 541, 636, 636, 642, 642, 661, 661, 751, 751, 766, 766]}, "(0, ζ, 0)": {"ζ = 0": [0, 0, 0, 73, 84, 93, 96, 111, 112, 114, 120, 140, 143, 143, 143, 147, 157, 159, 162, 173, 191, 199, 232, 244, 248, 275, 276, 284, 287, 288, 299, 301, 301, 303, 305, 320, 324, 331, 332, 338, 372, 373, 383, 386, 388, 393, 416, 445, 532, 535, 544, 547, 558, 686, 686, 689, 736, 754, 769, 780], "ζ = 1/4*": [36, 37, 67, 80, 94, 95, 103, 112, 115, 120, 121, 134, 136, 137, 145, 152, 156, 159, 166, 167, 208, 212, 216, 218, 255, 258, 279, 286, 291, 291, 301, 302, 302, 305, 305, 320, 322, 327, 332, 336, 370, 371, 385, 386, 389, 401, 412, 437, 536, 543, 548, 556, 575, 679, 686, 688, 738, 751, 770, 780], "ζ = 1/2": [62, 62, 71, 71, 101, 101, 117, 117, 123, 123, 127, 127, 134, 134, 154, 154, 158, 158, 171, 171, 183, 183, 233, 233, 252, 252, 269, 269, 298, 298, 302, 302, 307, 307, 316, 316, 320, 320, 333, 333, 369, 369, 384, 384, 401, 401, 419, 419, 540, 540, 552, 552, 644, 644, 687, 687, 744, 744, 774, 774]}, "(0, 0, ζ)": {"ζ = 0": [0, 0, 0, 73, 84, 93, 96, 111, 113, 114, 120, 140, 141, 143, 143, 147, 148, 159, 168, 173, 191, 199, 232, 244, 248, 275, 276, 284, 287, 288, 299, 301, 302, 303, 306, 315, 324, 331, 331, 334, 372, 373, 383, 386, 388, 410, 416, 445, 532, 534, 544, 547, 550, 686, 686, 689, 738, 754, 769, 780], "ζ = 1/4*": [51, 53, 84, 97, 97, 101, 108, 114, 117, 121, 131, 133, 144, 144, 149, 154, 156, 160, 164, 181, 197, 213, 226, 230, 241, 260, 274, 278, 285, 288, 289, 300, 306, 307, 308, 319, 327, 328, 338, 347, 364, 365, 373, 380, 400, 419, 425, 438, 535, 547, 568, 576, 595, 675, 679, 684, 742, 754, 765, 781], "ζ = 1/2": [85, 85, 91, 91, 103, 103, 109, 109, 123, 123, 130, 130, 149, 149, 171, 171, 185, 185, 188, 188, 204, 204, 217, 217, 244, 244, 257, 257, 281, 281, 288, 288, 314, 314, 314, 314, 338, 338, 345, 345, 360, 360, 368, 368, 421, 421, 430, 430, 541, 541, 633, 633, 639, 639, 663, 663, 753, 753, 767, 767]}}, "density_of_states": {"bin_width_cm-1": 40, "percent_of_modes": [0, 2, 13, 10, 10, 6, 7, 13, 8, 6, 6, 0, 0, 3, 3, 3, 3, 1, 3, 4]}, "mean_frequency_cm-1": 323, "mean_frequency_by_element_cm-1": {"Sr": 129, "Tc": 255, "O": 410}, "debye_temperature_of_the_mean_frequency_K": 619, "widest_gap_cm-1": 85, "branch_groups": [{"branches": 48, "range_cm-1": [0, 446], "kinetic_energy_percent": {"O": 51, "Sr": 25, "Tc": 24}}, {"branches": 8, "range_cm-1": [531, 692], "kinetic_energy_percent": {"O": 95}}, {"branches": 4, "range_cm-1": [732, 781], "kinetic_energy_percent": {"O": 97}}], "zero_point_energy_meV_per_atom": 60.0, "vibrational_free_energy_meV_per_atom": {"50 K": 60, "100 K": 58, "200 K": 48, "298 K": 29, "600 K": -65, "1000 K": -245}, "vibrational_entropy_J_per_K_mol_atoms": {"50 K": 1.3, "100 K": 5.5, "200 K": 14.4, "298 K": 21.7, "600 K": 37.0, "1000 K": 49.2}, "isochoric_heat_capacity_J_per_K_mol_atoms": {"50 K": 3.3, "100 K": 9.1, "200 K": 16.5, "298 K": 19.9, "600 K": 23.4, "1000 K": 24.3}, "isochoric_specific_heat_at_298_K_J_per_g_K": 0.427, "mean_on_site_force_constant_N_per_m": {"Sr": 100, "Tc": 453, "O": 194}, "rms_displacement_along_one_axis_at_298_K_Å": {"Sr": 0.082, "Tc": 0.051, "O": 0.086}, "rms_displacement_along_one_axis_at_0_K_Å": {"Sr": 0.041, "Tc": 0.029, "O": 0.058}, "rms_displacement_by_axis_at_298_K_Å": {"Sr": {"a": 0.085, "b": 0.082, "c": 0.081}, "Tc": {"a": 0.05, "b": 0.051, "c": 0.051}, "O": {"a": 0.088, "b": 0.086, "c": 0.084}}}, "structure": {"cell": {"a": 5.58, "b": 7.903, "c": 5.611}, "sites": [["Sr", "4c", 0.0148, 0.25, 0.4976], ["Tc", "4a", 0, 0, 0], ["O", "4c", 0.4962, 0.25, 0.5498], ["O", "8d", 0.2283, 0.5258, 0.7284]], "relaxed_in": "r²SCAN", "starting_structure": "a calculated one from the Materials Project"}, "ground_state": {"method": "r²SCAN", "program": "dft", "energy_above_hull_meV_per_atom": 0, "magnetic_order": "antiferromagnetic"}, "notes_on_the_results": {"notes": ["The optical frequencies at Γ are without the shift of the longitudinal modes, which takes none above the highest.", "The zone's boundary is listed only where a wave doubles the cell. The softest mode there has 54% of its kinetic energy on Sr, 28% on O and 18% on Tc, and moves the atoms mostly along a. O moves furthest.", "The forces are those of its calculated antiferromagnetic order at 0 K.", "The remaining notes are on the crystal's structure and ground state.", "Without a U, the gap in r²SCAN of a compound with moments on an open d shell can be several times too narrow."]}, "run_times": {"this_property": ["r²SCAN single point, 81 runs (spin-polarised): from 16 s (20 atoms, 128 k-points) to 2.3 min (40 atoms, 64 k-points) on 16 vCPUs, summing to 85 min.", "PBEsol+U single point (20 atoms, 36 k-points, spin-polarised): 15 s on 4 vCPUs (AMD EPYC).", "PBEsol+U single point (20 atoms, 150 k-points, spin-polarised): 15 s on 16 vCPUs (AMD EPYC).", "PBEsol+U relaxation (20 atoms, 36 k-points, spin-polarised, 5 steps): 14 s on 16 vCPUs (AMD EPYC).", "PBEsol+U single point with band energies, 3 runs (20 atoms, 150 k-points, spin-polarised): from 21 s (bands at 38 k-points) to 25 s (bands at 97 k-points) on 16 vCPUs (AMD EPYC), summing to 70 s.", "PBEsol+U DFPT permittivity and Born charges with their ground state (20 atoms, 72 k-points, further k-points of its own for the field's response, spin-polarised): 84 s on 16 vCPUs (AMD EPYC).", "phonopy, phonon spectrum and thermal properties from given force constants (20 atoms): 4 s on 4 vCPUs (AMD EPYC).", "phonopy, phonon density of states from given force constants (20 atoms): 2 s on 4 vCPUs (AMD EPYC).", "phonopy, phonon dispersion from given force constants (20 atoms): 2 s on 4 vCPUs (AMD EPYC).", "Together these used 23 vCPU-hours."]}}